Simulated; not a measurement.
{"formula": "LaY5Te6", "space_group": "C2/m", "property": "band gap", "method": {"name": "HSE06, without phonons or spin–orbit coupling", "program": "dft", "known_error": "In our tests HSE06 closed several narrow gaps, of up to 0.3 eV, and an optical one of 0.75 eV. A zero can also be false where the real crystal has a lower symmetry."}, "notes": ["The calculation keeps the crystal's symmetry, so it could miss a gap that needs orbitals or charges to order, or atoms to pair."], "structure": {"cell": {"a": 7.574, "b": 13.15, "c": 7.586, "beta": 109.47}, "sites": [["La", "2a", 0, 0, 0], ["Y", "2d", 0, 0.5, 0.5], ["Y", "4g", 0, 0.3334, 0], ["Y", "4h", 0, 0.1575, 0.5], ["Te", "4i", 0.2617, 0, 0.7499], ["Te", "8j", 0.2416, 0.3272, 0.7417]], "relaxed_in": "r²SCAN+rVV10", "starting_structure": "a calculated one from the Alexandria database"}, "values": {"band_gap_eV": 0.0, "band_gap_with_spin_orbit_eV": null}, "ground_state": {"method": "r²SCAN+rVV10", "program": "dft", "energy_above_hull_meV_per_atom": 32, "band_gap_eV": 0.0, "band_gap_with_spin_orbit_eV": 0.0, "magnetic_order": "none"}, "notes_on_the_results": {"notes": ["HSE06 with spin–orbit coupling wasn't run, since so plain a metal would have no gap with it either."]}, "run_times": {"this_property": ["HSE06 single point with band energies (12 atoms, 36 k-points, bands at 12 k-points): 38 s on 16 vCPUs (AMD EPYC)."]}}